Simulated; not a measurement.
{"formula": "CrF3", "space_group": "Pnma", "property": "altermagnetism and spin splitting", "method": {"name": "r²SCAN+U (U = 1 eV on Cr)", "program": "dft", "known_error": "Its classing of a given order agreed with a second analysis for all 137 antiferromagnets in our tests, and r²SCAN overstated the largest splitting by 40% in the one metal that we set against photoemission (Yang et al., arXiv:2405.12575)."}, "notes": ["In the calculated order, spins are opposed in all of the Cr–Cr pairs at 3.63 Å and in none at 4.99 Å. The real crystal's pattern can be another.", "The remaining notes are on the crystal's structure and ground state.", "In our tests on five chlorides and bromides, the gap in r²SCAN with a U was up to 1.5 eV too narrow. We have tested no fluoride, whose gap may be several eV too narrow.", "r²SCAN+U can choose the wrong magnetic order, or give one to a crystal that really has none."], "values": {"is_altermagnet": true, "largest_spin_moment_within_a_sphere_μB": 2.39, "wave_type": "d", "mean_splitting_in_the_top_1_eV_of_filled_states_eV": 0.011, "mean_splitting_in_the_bottom_1_eV_of_empty_states_eV": 0.004, "largest_splitting_in_those_filled_states_eV": 0.085, "is_clearly_below_other_sorts_of_order": true, "best_other_order_less_best_altermagnet_meV_per_magnetic_atom": 1.6}, "measured": ["Measured on CrF3 (rhombohedral VF3 type, R-3c): ordered moment 3 μB (for Cr, neutron diffraction).", "Measured on CrF3 (R-3c): ordered moment 3 μB (for Cr, 4.2 K)."], "structure": {"cell": {"a": 5.26, "b": 7.278, "c": 4.994}, "sites": [["Cr", "4a", 0, 0, 0], ["F", "4c", 0.0267, 0.25, 0.1164], ["F", "8d", 0.1935, 0.0574, 0.6871]], "relaxed_in": "r²SCAN+U (U = 1 eV on Cr)", "starting_structure": "a calculated one from the Alexandria database"}, "ground_state": {"method": "r²SCAN+U", "program": "dft", "energy_above_hull_meV_per_atom": 5, "magnetic_order": "antiferromagnetic"}, "notes_on_the_results": {"notes": ["It is an altermagnet, of d-wave type. No translation or inversion takes one spin's atoms to the other's, but a twofold screw rotation does. So the two spins' bands are split, with a sign that changes across two surfaces through Γ. Of the orders that were searched, the best that isn't an altermagnet lies 1.6 meV per Cr higher. That compares the best order of each sort on the structure and k-points of the search's rougher runs, and so leaves out what each gains by relaxing. An order that alternates from cell to cell is no altermagnet. For each of the 7 distinct ways to double the cell, the one that is most like this order was also run, with no atom moved from this order's own relaxed structure. The lowest of those, which alternates across the (010) planes, lies 1.6 meV per Cr higher. The energy that is given for the best other order counts the lowest of the doubled cells too.", "The splittings leave out spin–orbit coupling, and are between each band and the same band of the other spin at its k-point. A mean splitting is over a mesh of 1,009 k-points that is skewed to keep off the planes where symmetry allows no splitting. The largest splitting found in the top 1 eV of the filled states is 0.085 eV, between −0.23 and −0.14 eV from the valence top, at a point near k = (0.01, 0.32, 0.29). Bands are paired in order of energy, which understates a splitting where they cross. Here k is in the reciprocal axes of the conventional cell.", "The remaining notes are on the crystal's structure and ground state.", "The crystal lies 5 meV per atom above another structure of this formula, a measured one (COD 2102652) in space group R-3c."]}, "run_times": {"this_property": ["r²SCAN+U single point with band energies, 2 runs (16 atoms, 200 k-points, bands at 252 k-points, spin-polarised): 26 to 30 s each on 16 vCPUs (AMD EPYC).", "r²SCAN+U single point, 8 runs (spin-polarised): from 10 s (16 atoms, 128 k-points) to 21 s (32 atoms, 64 k-points) on 16 vCPUs (AMD EPYC), summing to 2.2 min.", "Together these used 50 vCPU-minutes."]}}